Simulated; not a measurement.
{"material": "amorphous SiO₂/largely crystalline HfO₂ with an oxide layer of 75% Ti and 25% Li", "family": "dipole layers between amorphous silica and largely crystalline hafnia", "design": {"dopant": "Li", "codopant": "Ti", "share": 75}, "added_cations_1e14_per_cm2": {"Li": 1.81, "Ti": 5.44}, "method": "Learned potentials made this structure. NEP89 quenched the two films, and PET-MAD relaxed them, and then, with every mass set to 25 u, melted the middle of the stack at 5000 K, held it at 3200 K for 4.5 ps, cooled it to 1400 K in 9 ps and then to 100 K, and relaxed it. r²SCAN at 500 eV (PAW, Γ point, dipole correction) then relaxed it for up to 12 steps, towards 0.12 eV/Å. Atoms tagged 0 stayed where the potentials put them, and those tagged 2 moved as one body. The undoped stacks' and crystalline oxides' values were calculated beforehand in the DFT code, with the same PAW files. A threshold shift is the vacuum step of a blank, which is the same stack with a layer of HfO₂, less this stack's.", "check_against_measurements": "This method missed its check: for six elements, differences between mean shifts were 0.32 V off, where 0.25 was allowed and predicting no change gives 0.44. That supports a large change's direction, and not its size. The other quantities are unchecked. No measured shift was compared for Li. Measured with Ti alone, in other stacks: about +0.25 V for 1 nm of its oxide (Maeng et al., Applied Physics Letters 96, 082905, 2010).", "limits": "There is no silicon channel, gate metal or fixed charge, and the layer was put at the interface by hand. The potentials have no explicit long-range electrostatics. PET-MAD's energies favour large dipoles more than r²SCAN's do, so it probably exaggerates differences between layers. The slab's free faces can set its gap. The melt's height is fixed by an assumed volume for each oxide, which the added thickness mostly repeats.", "note": "This is one small glass. Its step scatters from glass to glass by 0.6 to 1.2 V, depending on the layer, so only the mean of many is a prediction. A state's shares are as the DFT code divides it among the atoms, and another division would give other shares.", "zero_of_the_shifts": "The blank only adds HfO₂ to HfO₂, which should shift nothing, yet its vacuum step lies 0.26 ± 0.05 V from that of the stack with no layer, for an unknown cause. So the zero of these shifts is unsure by about that much, and those from the blank were mostly more negative than the measured ones.", "threshold_shift_of_all_cells_V": {"mean": -0.454, "standard_error": 0.077, "cells": 128, "mean_from_the_stack_with_no_layer": -0.189}, "r2SCAN": {"vacuum_step_hafnia_less_silica_eV": -1.527, "slab_gap_eV": 1.907, "highest_filled_state_shares": {"O": 0.94, "Si": 0.04, "Hf": 0.0, "Li": 0.03, "Ti": 0.0}, "lowest_empty_state_shares": {"O": 0.2, "Si": 0.02, "Hf": 0.01, "Li": 0.0, "Ti": 0.77}, "threshold_shift_V": 0.105, "largest_force_left_eV_per_angstrom": 0.109, "dopants": {"Li": {"effective_coordination_number": 1.64, "oxygen_bond_angstrom": 1.861, "share_of_its_oxygens_on_Si": 0.33, "share_of_its_oxygens_on_Hf": 0.67}, "Ti": {"effective_coordination_number": 4.18, "oxygen_bond_angstrom": 1.854, "share_of_its_oxygens_on_Si": 0.45, "share_of_its_oxygens_on_Hf": 0.45}}, "Si_O_Si_bridges": 42, "oxygens_on_one_Si": 12, "O_O_bonds": 0}, "structure_from_the_learned_potentials": {"cell_angstrom": [10.5, 10.5, 28.0], "elements": "O O Si O O O O O O Si Si O Si Si Si O O O Si O O O Si O O O Si Si O O Si O O O Si O Si O O Si O O O O O Si O Si O Si Si O O Si Si Si O O O O O Si O O O O Si Si O O O O Hf Hf O Hf O O Hf O Hf O O Hf Hf O Hf O Hf O O O O O O Hf O O O O O Hf O Hf O O Hf Hf O O Hf O O O O O O O O O Hf O O O O Hf O O Hf Hf Hf O O Hf O Hf Hf O O O O O Hf O O Li O Ti O O O Ti Ti O O Ti O O O Li O O Ti Ti O", "tags": "100001000111110101000100000111101001000111011101100111001001000100101010111212121111222121222211111122111121212122212122121122121111222222221122111111111111111111111", "positions_angstrom": [[5.152, 3.959, 10.033], [2.27, 1.735, 8.252], [4.449, 5.534, 6.055], [8.019, 7.15, 5.062], [8.524, 3.012, 6.287], [0.446, 4.102, 10.813], [5.318, 6.712, 5.314], [0.569, 9.319, 8.502], [6.514, 10.289, 7.552], [2.878, 0.76, 9.433], [3.075, 6.847, 10.86], [5.837, 8.731, 9.643], [3.525, 0.32, 14.142], [1.207, 0.187, 12.036], [6.81, 8.898, 8.37], [6.559, 3.311, 18.836], [5.598, 1.404, 5.69], [8.323, 9.067, 8.988], [6.651, 0.181, 5.954], [6.735, 7.722, 7.26], [9.37, 0.597, 7.706], [2.539, 0.016, 12.905], [8.494, 4.187, 7.399], [1.124, 5.967, 8.178], [9.398, 8.479, 6.753], [2.342, 7.92, 7.031], [1.857, 1.486, 6.665], [9.474, 3.658, 10.122], [4.194, 1.426, 10.096], [2.662, 5.379, 11.417], [9.093, 1.616, 12.231], [7.057, 4.287, 8.1], [6.55, 6.572, 10.924], [2.818, 5.676, 5.961], [5.484, 4.293, 8.444], [1.464, 3.049, 17.245], [4.62, 2.615, 6.187], [8.17, 0.663, 5.518], [8.886, 5.684, 6.983], [5.298, 7.485, 10.502], [1.684, 7.623, 10.617], [8.093, 6.043, 13.008], [1.88, 10.378, 6.433], [4.204, 7.733, 11.734], [9.074, 2.2, 10.697], [1.28, 4.826, 12.056], [4.791, 5.529, 7.65], [3.143, 3.24, 13.601], [9.129, 7.234, 10.92], [1.972, 9.331, 7.666], [1.638, 6.504, 6.711], [8.405, 4.754, 10.619], [3.124, 1.897, 14.559], [8.025, 6.13, 11.402], [9.27, 1.555, 6.383], [6.573, 7.714, 5.64], [4.136, 6.691, 9.647], [0.367, 1.914, 6.106], [4.869, 4.063, 5.455], [5.995, 2.315, 11.97], [4.868, 2.918, 7.789], [9.285, 6.987, 6.101], [3.149, 9.836, 8.658], [8.439, 2.712, 13.237], [9.59, 3.572, 8.427], [6.321, 9.27, 5.168], [4.758, 2.675, 10.993], [9.541, 9.507, 8.009], [1.712, 0.557, 10.546], [3.066, 2.214, 5.868], [1.658, 3.962, 13.412], [0.346, 6.641, 5.71], [4.815, 4.568, 18.823], [8.351, 4.432, 18.775], [10.085, 8.557, 19.139], [3.11, 0.832, 21.4], [6.644, 0.61, 19.232], [8.359, 9.923, 20.922], [4.868, 9.667, 18.755], [6.608, 7.518, 22.935], [10.23, 1.857, 17.544], [7.064, 4.426, 15.152], [10.118, 3.351, 18.971], [6.662, 1.76, 17.475], [10.109, 6.079, 21.412], [3.105, 4.705, 22.885], [8.363, 3.414, 22.508], [8.4, 3.055, 17.132], [4.861, 8.666, 22.506], [5.125, 5.662, 17.018], [1.361, 7.195, 21.119], [4.858, 1.95, 21.115], [4.86, 7.197, 21.117], [3.107, 9.956, 22.868], [8.385, 8.4, 17.239], [8.352, 9.717, 18.86], [1.416, 0.572, 17.363], [1.095, 8.392, 17.106], [8.348, 0.518, 17.302], [10.139, 5.856, 19.266], [10.108, 7.517, 22.934], [3.11, 6.078, 21.412], [3.12, 0.579, 19.282], [1.408, 4.495, 18.756], [4.999, 8.343, 17.042], [10.101, 0.596, 19.236], [6.609, 6.082, 21.409], [3.091, 1.786, 17.622], [10.113, 2.265, 22.928], [5.091, 0.331, 13.695], [8.36, 8.669, 22.507], [4.876, 0.65, 17.346], [8.364, 4.674, 20.929], [1.364, 1.949, 21.11], [1.355, 9.921, 20.921], [4.869, 3.113, 16.87], [6.612, 9.961, 22.878], [3.089, 8.665, 18.544], [4.865, 9.922, 20.922], [10.114, 4.707, 22.886], [1.319, 9.664, 18.808], [3.11, 2.262, 22.935], [6.554, 5.856, 19.224], [0.524, 6.123, 12.722], [4.855, 4.671, 20.929], [4.859, 3.414, 22.51], [8.352, 5.824, 17.305], [6.61, 4.708, 22.88], [3.015, 8.159, 16.425], [6.64, 7.185, 17.478], [10.018, 7.16, 17.636], [3.1, 5.728, 19.218], [8.358, 7.198, 21.118], [10.111, 0.83, 21.402], [6.609, 2.268, 22.931], [1.36, 8.665, 22.506], [6.609, 0.832, 21.403], [3.112, 7.515, 22.938], [10.109, 9.959, 22.877], [8.361, 1.949, 21.115], [0.875, 5.604, 17.042], [3.238, 3.241, 18.982], [1.362, 3.414, 22.508], [1.36, 4.67, 20.927], [3.188, 9.78, 15.321], [8.534, 9.764, 15.884], [0.31, 9.335, 12.209], [5.337, 4.42, 15.685], [6.597, 8.573, 19.022], [6.993, 7.111, 15.405], [6.955, 1.743, 15.202], [0.21, 7.649, 11.638], [0.748, 5.792, 15.202], [9.923, 1.769, 15.5], [4.144, 4.283, 14.316], [8.704, 2.968, 15.119], [9.729, 4.537, 14.961], [0.161, 1.323, 12.538], [2.363, 6.71, 15.186], [1.282, 4.327, 8.712], [9.921, 7.015, 15.34], [8.032, 0.398, 12.567], [6.628, 1.318, 13.393], [8.214, 5.989, 14.837], [3.537, 2.928, 12.062]]}, "structure_after_r2SCAN": {"cell_angstrom": [10.5, 10.5, 28.0], "elements": "O O Si O O O O O O Si Si O Si Si Si O O O Si O O O Si O O O Si Si O O Si O O O Si O Si O O Si O O O O O Si O Si O Si Si O O Si Si Si O O O O O Si O O O O Si Si O O O O Hf Hf O Hf O O Hf O Hf O O Hf Hf O Hf O Hf O O O O O O Hf O O O O O Hf O Hf O O Hf Hf O O Hf O O O O O O O O O Hf O O O O Hf O O Hf Hf Hf O O Hf O Hf Hf O O O O O Hf O O Li O Ti O O O Ti Ti O O Ti O O O Li O O Ti Ti O", "tags": "100001000111110101000100000111101001000111011101100111001001000100101010111212121111222121222211111122111121212122212122121122121111222222221122111111111111111111111", "positions_angstrom": [[5.082, 4.013, 10.007], [2.27, 1.735, 8.252], [4.449, 5.534, 6.055], [8.019, 7.15, 5.062], [8.524, 3.012, 6.287], [0.437, 4.074, 10.728], [5.318, 6.712, 5.314], [0.569, 9.319, 8.502], [6.514, 10.289, 7.552], [2.881, 0.759, 9.413], [3.139, 6.844, 10.799], [5.831, 8.805, 9.645], [3.506, 0.468, 14.073], [1.184, 0.24, 11.98], [6.81, 8.898, 8.37], [6.548, 3.814, 18.46], [5.598, 1.404, 5.69], [8.32, 9.079, 8.985], [6.651, 0.181, 5.954], [6.735, 7.722, 7.26], [9.37, 0.597, 7.706], [2.52, 0.142, 12.849], [8.494, 4.187, 7.399], [1.124, 5.967, 8.178], [9.398, 8.479, 6.753], [2.342, 7.92, 7.031], [1.857, 1.486, 6.665], [9.463, 3.609, 10.089], [4.215, 1.41, 10.044], [2.65, 5.368, 11.25], [9.107, 1.68, 12.159], [7.057, 4.287, 8.1], [6.644, 6.554, 10.576], [2.818, 5.676, 5.961], [5.484, 4.293, 8.444], [1.427, 3.492, 16.791], [4.62, 2.615, 6.187], [8.17, 0.663, 5.518], [8.886, 5.684, 6.983], [5.343, 7.477, 10.402], [1.82, 7.744, 10.613], [8.159, 6.402, 12.73], [1.88, 10.378, 6.433], [4.343, 7.564, 11.727], [9.098, 2.115, 10.575], [1.265, 4.857, 11.909], [4.791, 5.529, 7.65], [3.114, 3.35, 13.462], [9.298, 7.147, 10.534], [1.972, 9.331, 7.666], [1.638, 6.504, 6.711], [8.403, 4.694, 10.601], [3.142, 2.072, 14.526], [8.113, 6.195, 11.14], [9.27, 1.555, 6.383], [6.573, 7.714, 5.64], [4.129, 6.803, 9.526], [0.367, 1.914, 6.106], [4.869, 4.063, 5.455], [6.02, 2.385, 11.818], [4.868, 2.918, 7.789], [9.285, 6.987, 6.101], [3.149, 9.836, 8.658], [8.482, 2.955, 12.928], [9.59, 3.572, 8.427], [6.321, 9.27, 5.168], [4.73, 2.69, 10.908], [9.541, 9.507, 8.009], [1.69, 0.59, 10.494], [3.066, 2.214, 5.868], [1.616, 4.002, 13.26], [0.346, 6.641, 5.71], [4.784, 5.042, 18.364], [8.349, 4.912, 18.341], [10.069, 9.037, 18.689], [3.085, 1.327, 20.946], [6.609, 1.092, 18.806], [8.335, 10.419, 20.468], [4.872, 10.173, 18.325], [6.584, 8.014, 22.481], [10.209, 2.31, 17.146], [7.025, 4.833, 14.766], [10.11, 3.82, 18.563], [6.642, 2.264, 17.098], [10.084, 6.575, 20.958], [3.081, 5.201, 22.431], [8.338, 3.91, 22.054], [8.384, 3.521, 16.751], [4.836, 9.162, 22.052], [4.944, 6.246, 16.581], [1.336, 7.691, 20.665], [4.833, 2.446, 20.661], [4.835, 7.693, 20.663], [3.083, 10.451, 22.414], [8.38, 8.873, 16.774], [8.35, 10.186, 18.422], [1.373, 1.002, 16.915], [1.176, 8.723, 16.774], [8.326, 0.996, 16.902], [10.064, 6.337, 18.827], [10.083, 8.013, 22.48], [3.085, 6.574, 20.958], [3.09, 1.049, 18.809], [1.395, 4.923, 18.321], [5.042, 8.854, 16.691], [10.093, 1.065, 18.809], [6.584, 6.577, 20.955], [3.047, 2.22, 17.12], [10.089, 2.761, 22.474], [5.058, 0.459, 13.606], [8.335, 9.165, 22.052], [4.864, 1.16, 16.902], [8.34, 5.169, 20.475], [1.339, 2.445, 20.656], [1.33, 10.417, 20.467], [4.933, 3.68, 16.487], [6.587, 10.457, 22.424], [3.124, 9.08, 18.249], [4.84, 10.418, 20.468], [10.09, 5.203, 22.432], [1.339, 10.105, 18.369], [3.085, 2.757, 22.481], [6.53, 6.35, 18.752], [0.556, 6.2, 12.54], [4.83, 5.167, 20.475], [4.834, 3.91, 22.056], [8.326, 6.276, 16.817], [6.585, 5.204, 22.426], [3.099, 8.272, 16.248], [6.639, 7.682, 17.084], [10.01, 7.625, 17.206], [3.066, 6.218, 18.737], [8.333, 7.694, 20.663], [10.087, 1.326, 20.948], [6.585, 2.764, 22.477], [1.335, 9.161, 22.052], [6.585, 1.328, 20.949], [3.087, 8.011, 22.484], [10.084, 10.455, 22.423], [8.336, 2.445, 20.661], [0.829, 6.018, 16.665], [3.22, 3.71, 18.483], [1.338, 3.91, 22.054], [1.335, 5.166, 20.472], [3.144, 9.957, 15.242], [8.64, 10.316, 15.436], [0.276, 9.386, 12.099], [5.303, 4.97, 15.268], [6.618, 9.063, 18.624], [6.892, 7.506, 14.993], [6.899, 2.156, 14.913], [0.241, 7.72, 11.438], [0.73, 6.176, 14.816], [9.869, 2.153, 15.122], [4.099, 4.503, 13.981], [8.677, 3.386, 14.746], [9.707, 4.921, 14.645], [0.16, 1.378, 12.495], [2.381, 6.974, 14.832], [1.172, 4.306, 8.658], [9.928, 7.438, 14.935], [8.07, 0.5, 12.641], [6.571, 1.435, 13.269], [8.192, 6.418, 14.573], [3.506, 2.889, 11.971]]}, "run_times": ["melt and quench of 2 cells with the learned potential PET-MAD, 64 runs (165 atoms): 2,270 to 5,485 s each on 4 vCPUs (AMD EPYC, Intel Xeon).", "r²SCAN relaxation, 128 runs (165 atoms): 124 to 843 s each on 16 vCPUs (AMD EPYC, Intel Xeon).", "HSE06 single point, 4 runs (165 atoms): 485 to 1,230 s each on 16 vCPUs (AMD EPYC, Intel Xeon)."]}